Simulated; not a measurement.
{"formula": "C9H14Br2N4", "space_group": "P2_1/m", "property": "band gap under pressure", "method": {"name": "r²SCAN+rVV10, from cells of slightly less and more volume with the shape and atoms relaxed, at 0 K", "program": "dft", "known_error": "In our tests of r²SCAN on nine mostly stiff crystals without moments, the gap's dE/d ln V was on average 1.0 eV from the measured one and its dE/dP 7 meV per GPa, though a soft crystal's error per GPa can be many times that."}, "notes": ["Its molecules, chains or layers are only weakly bound to one another, so the modulus, and any slope per GPa, is rough.", "The remaining notes are on the crystal's structure and ground state.", "In a crystal of molecules, the gap in r²SCAN+rVV10 was typically 35 to 45% narrower than by G₀W₀ in our tests."], "caution": "Some of these results are doubtful; see the notes after them.", "structure": {"cell": {"a": 4.583, "b": 11.171, "c": 11.652, "beta": 94.57}, "sites": [["C", "2e", 0.1581, 0.25, 0.1645], ["C", "4f", 0.335, 0.504, 0.8333], ["C", "4f", 0.3307, 0.0847, 0.6351], ["C", "4f", 0.3644, 0.083, 0.2846], ["C", "4f", 0.4759, 0.5965, 0.8897], ["H", "2e", -0.0124, 0.25, 0.2247], ["H", "2e", 0.0663, 0.25, 0.0748], ["H", "4f", 0.1761, 0.0603, 0.8592], ["H", "4f", 0.1803, 0.1468, 0.6714], ["H", "4f", 0.2144, 0.0326, 0.5667], ["H", "4f", 0.2471, 0.1042, 0.3589], ["H", "4f", 0.4563, 0.6334, 0.9746], ["H", "4f", 0.4885, 0.6337, 0.3983], ["N", "4f", 0.3356, 0.1435, 0.1851], ["N", "4f", 0.4392, 0.0027, 0.726], ["Br", "2e", 0.8393, 0.25, 0.8646], ["Br", "2e", 0.8461, 0.25, 0.4376]], "relaxed_in": "r²SCAN+rVV10", "starting_structure": "a measured one from the Crystallography Open Database"}, "values": {"gap_slope_with_pressure_meV_per_GPa": -52.7, "gap_slope_with_log_volume_eV": 0.68, "least_direct_gap_slope_with_log_volume_eV": 0.68, "hydrostatic_bulk_modulus_GPa": 13.0}, "ground_state": {"method": "r²SCAN+rVV10", "program": "dft", "energy_above_hull_meV_per_atom": 217, "band_gap_eV": 3.44, "magnetic_order": "none"}, "notes_on_the_results": {"notes": ["With 2% less and more volume (steps of 0.02 in ln V), and the shape and atoms relaxed, the pressure changes by +0.28 and −0.24 GPa, which is a bulk modulus of 13.0 GPa. Each 1% of volume changes a by 0.69%, b by 0.15% and c by 0.16%, and the angles too.", "The r²SCAN+rVV10 gap changes by −15 meV when squeezed and by +12 meV when stretched, so dE/d ln V is 0.68 eV and dE/dP is −52.7 meV per GPa.", "The gap stays direct, so the least direct gap has nearly the same slope.", "A slope of under 1 eV in the volume is within the method's error, so even its sign is unsure.", "The remaining notes are on the crystal's structure and ground state.", "Its volume ends 7% smaller than in the measured structure from which it began. The calculation leaves out thermal and zero-point expansion."]}, "run_times": {"this_property": ["r²SCAN+rVV10 relaxation in a fixed cell, 9 runs (58 atoms, 72 k-points): from 31 s (1 step) to 92 s (6 steps) on 16 vCPUs (Intel Xeon), summing to 8.4 min.", "r²SCAN+rVV10 single point with band energies, 3 runs (58 atoms, 20 k-points): from 13 s (bands at 16 k-points) to 26 s (bands at 72 k-points) on 16 vCPUs (Intel Xeon), summing to 60 s.", "Together these used 2.5 vCPU-hours."]}}